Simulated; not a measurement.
{"formula": "Sr2AlRuO6", "space_group": "Fm-3m", "property": "band gap and magnetic moments under pressure", "method": {"name": "r²SCAN, from cells of slightly less and more volume with the shape and atoms relaxed, at 0 K", "program": "dft", "known_error": "In our tests of r²SCAN on nine mostly stiff crystals without moments, the gap's dE/d ln V was on average 1.0 eV from the measured one and its dE/dP 7 meV per GPa, though a soft crystal's error per GPa can be many times that, and those tests say nothing of a magnet's slopes."}, "notes": ["The remaining notes are on the crystal's structure and ground state.", "r²SCAN can choose the wrong magnetic order, or give one to a crystal that really has none."], "caution": "The crystal's structure or ground state is in some doubt; see the notes after the results.", "structure": {"cell": {"a": 7.695}, "sites": [["Sr", "8c", 0.25, 0.25, 0.25], ["Al", "4a", 0, 0, 0], ["Ru", "4b", 0.5, 0.5, 0.5], ["O", "24e", 0.2471, 0, 0]], "relaxed_in": "r²SCAN", "starting_structure": "a calculated one from the Alexandria database"}, "values": {"gap_slope_with_pressure_meV_per_GPa": -9.9, "gap_slope_with_log_volume_eV": 1.84, "least_direct_gap_slope_with_log_volume_eV": 1.24, "log_moment_slope_with_log_volume": 0.2, "hydrostatic_bulk_modulus_GPa": 186}, "ground_state": {"method": "r²SCAN", "program": "dft", "energy_above_hull_meV_per_atom": 0, "band_gap_eV": 0.6, "magnetic_order": "antiferromagnetic"}, "notes_on_the_results": {"notes": ["With 2% less and more volume (steps of 0.02 in ln V), and the shape and atoms relaxed, in the same magnetic order, the pressure changes by +3.88 and −3.55 GPa, which is a bulk modulus of 186 GPa.", "The r²SCAN gap changes by −38 meV when squeezed and by +36 meV when stretched, so dE/d ln V is 1.84 eV and dE/dP is −9.9 meV per GPa.", "The least direct gap changes by −26 meV when squeezed and by +24 meV when stretched, so its dE/d ln V is 1.24 eV and its dE/dP is −6.7 meV per GPa.", "The integral of the spin density's size, which is 0.29 μB per atom, changes by −0.41% when squeezed and by +0.40% when stretched, so d ln m/d ln V is 0.20.", "The remaining notes are on the crystal's structure and ground state.", "Without a U, the gap in r²SCAN of a compound with moments on an open d shell can be several times too narrow.", "The ground state leaves out spin–orbit coupling, which is strong on Ru, and can change or remove the moments, and with them the order and any gap."]}, "run_times": {"this_property": ["r²SCAN relaxation in a fixed cell, 5 runs (20 atoms, 245 k-points, spin-polarised): from 11 s (1 step) to 17 s (3 steps) on 16 vCPUs (AMD EPYC), summing to 70 s.", "r²SCAN single point with band energies, 3 runs (20 atoms, 245 k-points, bands at 31 k-points, spin-polarised): 12 to 14 s each on 16 vCPUs (AMD EPYC), summing to 39 s.", "Together these used 29 vCPU-minutes."]}}